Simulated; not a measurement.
{"material": "amorphous B₇₈N₂₂ at 2.123 g/cm³", "family": "covalent amorphous films", "design": {"base": "B", "second": "N", "second_percent": 22, "third": null, "third_percent": 0, "fourth": null, "fourth_percent": 0, "packing": 73}, "nominal_atomic_percent": {"B": 78.0, "N": 22.0}, "method": "One cell of this glass, which learned potentials quenched from the melt and DFT then relaxed. One cell's values scatter about the glass's. Springs hindered gas molecules from forming while it was hot, and where there is Si they also hinder any O from bonding to C or H. The density is an input. So fast a quench leaves far more dangling bonds than a real film has, and the composition may really crystallise or unmix. VASP then calculated the cells in r²SCAN+rVV10 at one k-point, without spin. A cell counts as relaxed if no force is over 0.15 eV/Å. A learned potential proposes how the ions follow a strain or a field, and directions in which it slides are pinned. That can leave one cell's modulus a fifth too high. The moduli are Voigt's averages, an upper bound. Neighbours are counted within 0.4 Å of the sum of their covalent radii but not across four-membered rings, and their means are over the atoms other than hydrogen. The mean bond length averages each kind of bond's median, and leaves out bonds to hydrogen. The formation energy is from the elements' crystals and molecules, whose runs had their own cutoff and k-meshes, with no correction. The electrons' responses are plain r²SCAN's. The spectrum is of independent electrons on a finer mesh, with the empty bands raised by HSE06's shift. The index is at 633 nm, from ε∞ in a finite field, with that spectrum's dispersion. A defect's absorption can pull a cell's index below √ε∞.", "check_against_measurements": {"summary": "Against measurements on deposited films, at their measured densities, this method's mean error, and its root-mean-square error in a change, were: Young's modulus 15% high and 31% (9 cases, and 4 with no value); index 31% high and 76% (10 cases, and 7 with no value); dielectric constant κ 4% low and 23% (13 cases, and 1 with no value). Over amorphous materials of all sorts, they were 1% high and 2% for 50 bond lengths, and 1% high and 13% for 53 coordination numbers. The index did no better than predicting no change. No formation energy or thermal conductivity was compared.", "properties": {"Young's modulus": {"bar": "missed, with an error in a change of 31%, against a bar of 22% and 143% for predicting no change", "least_change_taken_as_resolved": "37%"}, "dielectric constant κ": {"bar": "missed, with an error in a change of 23%, against a bar of 15% and 40% for predicting no change", "least_change_taken_as_resolved": "27%"}, "mean bond length": {"bar": "missed, with an error in a change of 2.7% among films, against a bar of 2% and 22% for predicting no change", "least_change_taken_as_resolved": "4%"}, "mean coordination number": {"bar": "missed, with an error in a change of 13% (15% among films), against a bar of 10% and 69% for predicting no change", "least_change_taken_as_resolved": "17%"}}, "failed": {"refractive index": "an error in a change of 76%, against a bar of 3.5% and 18% for predicting no change"}}, "atoms_in_the_cell": {"B": 78, "N": 22}, "density_g_per_cm3": 2.123, "youngs_modulus_gpa": 194.739, "mean_coordination": 4.42, "mean_bond_length_angstrom": 1.68, "formation_energy_ev_per_atom": -0.201, "pressure_gpa": -2.195, "bulk_modulus_gpa": 129.959, "shear_modulus_gpa": 77.88, "hse06_gap_between_levels_at_gamma_ev": 0.456, "failures": ["It gave no response to a field. Its ε∞ was very uneven or far too large, as a level in the gap can make it, and is left out."], "structure_from_the_learned_potential": {"cubic_cell_side_angstrom": 9.657, "positions_angstrom": {"B": [[6.719, 6.78, 9.01], [2.855, 4.386, 0.982], [5.926, 3.029, 6.54], [6.059, 6.256, 5.203], [8.549, 2.535, 4.984], [2.666, 4.127, 8.898], [2.239, 9.469, 5.201], [8.357, 4.208, 4.713], [2.896, 7.721, 0.96], [9.564, 9.435, 4.249], [4.525, 9.081, 2.635], [6.375, 8.337, 7.11], [3.233, 9.113, 3.683], [7.898, 0.807, 7.169], [5.172, 2.9, 0.316], [5.377, 4.654, 9.096], [1.139, 6.878, 2.272], [0.42, 0.707, 8.312], [7.713, 1.495, 3.921], [6.334, 1.741, 2.905], [2.685, 9.58, 8.959], [8.327, 8.686, 8.723], [3.61, 4.999, 7.778], [0.376, 2.928, 0.361], [0.621, 2.173, 4.892], [5.635, 4.98, 2.813], [1.562, 2.923, 6.248], [1.123, 5.44, 6.009], [4.471, 7.847, 8.762], [0.394, 4.147, 7.15], [8.003, 6.386, 6.194], [3.651, 0.831, 2.73], [3.074, 6.018, 6.388], [7.673, 4.729, 0.448], [5.705, 3.093, 8.264], [4.606, 4.407, 1.133], [6.575, 6.301, 3.463], [5.552, 3.233, 2.124], [2.113, 4.34, 7.221], [4.555, 4.565, 4.172], [9.577, 3.319, 3.73], [6.782, 4.8, 4.332], [0.947, 3.978, 8.81], [0.392, 4.957, 4.405], [0.773, 8.667, 0.473], [9.574, 3.311, 1.984], [2.279, 1.531, 6.953], [5.107, 0.781, 3.859], [1.106, 4.383, 1.022], [3.821, 5.553, 9.617], [4.086, 9.486, 6.929], [4.401, 5.796, 5.379], [1.46, 7.917, 5.305], [6.047, 9.633, 2.499], [7.393, 8.812, 3.141], [4.82, 6.353, 3.704], [6.921, 2.33, 9.294], [6.963, 2.248, 7.625], [1.972, 2.833, 1.41], [5.729, 0.628, 5.435], [8.732, 6.95, 0.771], [4.446, 2.341, 3.184], [8.17, 3.062, 0.726], [3.727, 7.493, 3.111], [5.58, 4.567, 5.623], [3.222, 3.485, 3.868], [9.539, 5.103, 2.011], [9.044, 7.119, 3.737], [2.741, 2.203, 2.798], [9.094, 5.191, 5.96], [4.965, 4.181, 7.223], [1.636, 3.643, 4.541], [6.978, 1.775, 5.961], [1.863, 2.374, 9.292], [6.61, 2.124, 1.257], [3.394, 2.917, 0.277], [2.144, 0.707, 3.518], [9.562, 2.463, 6.477]], "N": [[3.792, 7.023, 0.096], [6.922, 7.142, 6.133], [5.737, 7.547, 8.259], [3.793, 9.055, 8.271], [9.59, 9.305, 9.135], [0.222, 8.06, 4.488], [2.193, 8.92, 0.466], [6.63, 5.384, 9.337], [9.26, 1.309, 7.337], [7.913, 7.504, 9.412], [3.012, 0.559, 6.241], [8.311, 0.16, 3.704], [0.267, 5.99, 3.216], [8.498, 5.619, 1.174], [7.675, 7.388, 3.308], [1.035, 0.749, 4.498], [7.585, 9.143, 7.603], [5.365, 9.251, 6.361], [1.907, 1.122, 8.396], [0.282, 7.574, 1.275], [1.839, 6.739, 6.023], [2.514, 7.167, 2.263]]}}, "structure_relaxed_by_dft": {"cubic_cell_side_angstrom": 9.657, "positions_angstrom": {"B": [[6.704, 6.829, 9.073], [2.803, 4.361, 0.888], [6.088, 3.126, 6.571], [6.092, 6.251, 5.267], [8.54, 2.537, 5.013], [2.626, 4.068, 8.807], [2.134, 9.533, 5.267], [8.427, 4.241, 4.786], [2.905, 7.775, 0.88], [9.554, 9.401, 4.294], [4.448, 9.11, 2.958], [6.393, 8.334, 7.119], [2.791, 8.931, 3.003], [7.915, 0.783, 7.139], [5.283, 2.811, 0.283], [5.354, 4.706, 9.096], [1.139, 6.967, 2.315], [0.426, 0.717, 8.284], [7.773, 1.475, 3.89], [6.405, 1.696, 2.854], [2.662, 9.544, 8.827], [8.33, 8.705, 8.727], [3.646, 4.976, 7.769], [0.346, 2.907, 0.363], [0.601, 2.173, 4.892], [5.769, 4.858, 3.024], [1.584, 2.941, 6.213], [1.179, 5.495, 6.016], [4.438, 7.808, 8.697], [0.441, 4.216, 7.169], [8.046, 6.376, 6.269], [3.589, 0.854, 2.962], [3.095, 6.015, 6.395], [7.67, 4.785, 0.494], [5.836, 3.211, 8.261], [4.418, 4.132, 0.977], [6.638, 6.225, 3.559], [5.512, 3.368, 2.125], [2.199, 4.364, 7.066], [4.421, 4.576, 4.202], [9.537, 3.328, 3.747], [6.909, 4.816, 4.531], [0.9, 3.956, 8.811], [0.405, 4.977, 4.433], [0.778, 8.714, 0.465], [9.465, 3.278, 1.987], [2.291, 1.56, 6.875], [5.12, 0.909, 3.834], [1.08, 4.358, 1.006], [3.767, 5.505, 9.559], [4.096, 9.442, 6.829], [4.421, 5.781, 5.437], [1.508, 7.94, 5.306], [6.013, 9.564, 2.731], [7.391, 8.75, 3.241], [4.851, 6.291, 3.794], [6.923, 2.302, 9.301], [6.974, 2.177, 7.654], [1.834, 2.729, 1.383], [5.775, 0.63, 5.414], [8.721, 7.009, 0.832], [4.357, 2.393, 3.063], [8.188, 3.101, 0.668], [3.888, 7.459, 3.124], [5.593, 4.504, 5.593], [3.151, 3.487, 3.857], [9.598, 5.144, 1.969], [9.07, 7.09, 3.778], [2.664, 2.18, 2.77], [9.174, 5.213, 6.051], [4.988, 4.169, 7.252], [1.578, 3.625, 4.5], [7.04, 1.802, 5.91], [1.933, 2.353, 9.243], [6.717, 2.311, 1.321], [3.43, 2.866, 0.196], [1.94, 0.647, 3.375], [9.581, 2.464, 6.464]], "N": [[3.774, 6.995, 0.095], [6.939, 7.108, 6.2], [5.741, 7.572, 8.28], [3.725, 8.961, 8.133], [9.585, 9.347, 9.141], [0.24, 8.034, 4.526], [2.199, 8.933, 0.372], [6.578, 5.438, 9.414], [9.263, 1.325, 7.32], [7.91, 7.549, 9.458], [3.048, 0.59, 6.129], [8.324, 0.117, 3.736], [0.336, 6.004, 3.202], [8.497, 5.674, 1.22], [7.7, 7.334, 3.38], [1.005, 0.746, 4.538], [7.615, 9.123, 7.575], [5.4, 9.232, 6.321], [1.911, 1.1, 8.305], [0.302, 7.647, 1.323], [1.891, 6.789, 6.055], [2.547, 7.485, 2.353]]}}, "run_times": ["melt and quenches on learned NEPs in LAMMPS, and an anneal on PET-MAD-S 1.6, 6 runs (100 atoms): 4,290 to 4,511 s each on 4 vCPUs (AMD EPYC).", "r²SCAN+rVV10 relaxation in VASP, 4 runs (100 atoms): 388 to 701 s each on 16 vCPUs (AMD EPYC, Intel Xeon).", "r²SCAN response to a field in VASP (100 atoms): 1,199 s on 16 vCPUs (Intel Xeon).", "r²SCAN+rVV10 force constants in VASP (100 atoms): 325 s on 16 vCPUs (AMD EPYC).", "r²SCAN+rVV10 elastic constants in VASP, 4 runs (100 atoms): 921 to 1,024 s each on 16 vCPUs (AMD EPYC).", "HSE06 levels in VASP, 2 runs (100 atoms): 46 to 67 s each on 16 vCPUs (AMD EPYC, Intel Xeon).", "r²SCAN optical spectrum in VASP, 2 runs (100 atoms): 214 to 230 s each on 16 vCPUs (AMD EPYC).", "r²SCAN response to a field in VASP, with no result: 2,158 s on 16 vCPUs (AMD EPYC)."]}